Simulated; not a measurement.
{"title": "CH₃* + H* → CH₄(g), at two neighbouring top atoms (Ga–CH₃ and Ga–H) on otherwise H-covered GaN(0001)", "sort": "recombinative desorption", "process": "epitaxy on GaN from the vapour, or its doping, pretreatment or contamination", "equation": "CH₃* + H* → CH₄(g)", "surface": "H-covered GaN(0001): the face that ends in Ga. Three top atoms in four bear H, except at the reacting site. The site is two neighbouring top atoms (Ga and Ga), of which the first bears CH₃ and the second H. In the equation, * marks a group on the surface.", "series": [{"series": "recombinative desorption, as the reaction changes (crystal: GaN; face: (0001); cover of the other sites: H; site: two neighbouring top atoms)", "what_changes": "the reaction", "here": "CH₃* + H* → CH₄(g), at two neighbouring top atoms (Ga–CH₃ and Ga–H), with one top atom in four uncovered"}, {"series": "recombinative desorption, as the crystal changes (reaction: CH₃* + H* → CH₄(g); face: (0001); cover of the other sites: H; site: two neighbouring top atoms)", "what_changes": "the crystal", "here": "GaN, at two neighbouring top atoms (Ga–CH₃ and Ga–H), with one top atom in four uncovered"}, {"series": "recombinative desorption, as the face changes (reaction: CH₃* + H* → CH₄(g); crystal: GaN; cover of the other sites: H)", "what_changes": "the face", "here": "(0001), at two neighbouring top atoms (Ga–CH₃ and Ga–H), with one top atom in four uncovered"}, {"series": "recombinative desorption, as the site's atoms change (reaction: CH₃* + H* → CH₄(g); crystal: GaN; face: (0001); cover of the other sites: H; site: two neighbouring top atoms)", "what_changes": "the site's atoms", "here": "at two neighbouring top atoms (Ga–CH₃ and Ga–H), with one top atom in four uncovered"}, {"series": "recombinative desorption, as the strain changes (reaction: CH₃* + H* → CH₄(g); crystal: GaN; face: (0001); cover of the other sites: H; at two neighbouring top atoms (Ga–CH₃ and Ga–H), with one top atom in four uncovered)", "what_changes": "the strain", "here": "none"}, {"series": "recombinative desorption, as a guest atom changes (reaction: CH₃* + H* → CH₄(g); crystal: GaN; face: (0001); cover of the other sites: H; at two neighbouring top atoms (Ga–CH₃ and Ga–H), with one top atom in four uncovered)", "what_changes": "a guest atom", "here": "none"}], "method": {"slab": "The slab has 8 atomic layers, and was built at the bulk's r²SCAN+rVV10 lattice constants. Its lowest two layers are held, as is the underside's ending of H on three dangling bonds in four and BF₃ on the fourth. The top's reconstruction and cover were chosen, and weren't tested against others. For this record DFT relaxed all but the 45 held atoms of the slab's 129 (Ga₄₈B₃CH₂₀N₄₈F₉), in a periodic cell of 11.01 by 11.01 Å at 120° (1.05 nm²) that is 27.5 Å high.", "dft": "Plane-wave PAW DFT in our DFT code, with a cutoff of 570 eV (around which the plane waves fade out), a 2×2 mesh of k-points shifted from Γ by 0.5 and 0.5 of a step, Gaussian smearing of 0.02 eV and a dipole correction. Each gas is one molecule in a box, at the same cutoff. Structures were converged on r²SCAN+rVV10's own forces, to 0.03 eV/Å unless a doubt says otherwise, by our optimiser, in which a learned potential only chooses the next point. Each energy is then a single point with a search for lower electronic states, magnetic ones included. The values in HSE06-D3(BJ), rev-vdW-DF2 and RPBE are such single points on r²SCAN+rVV10's structures, and not those methods' own minima or saddles. RPBE has no dispersion term, so can put a state that dispersion binds, as it does a large adsorbed molecule, far too high.", "search": "Paths were searched with the potential PET-MAD (PET-MAD-S 1.6, learned from r²SCAN without spin), with D3(BJ) added. From 1 choice of reacting atoms it relaxed 96 poses with the bonds half made, tried to climb from 2 of them to saddles, and drove the bonds from 10 other starts, and found 10 paths, repeats included. 2 of the lowest paths were then tried in DFT. The record gives one that runs downhill from the gas if there is one, and otherwise the lowest, preferring those without side reactions. Each saddle has a negative curvature in DFT, and was followed down on both sides. A lower path, or another reaction altogether, may exist.", "zero_point_terms": "They are harmonic, from the vibrations of 12 atoms at and around the reacting bonds, with all the others held. Each is for r²SCAN+rVV10's own states, and needn't suit a method whose value is between others."}, "known_errors": ["This sort of step missed our check against measurements. Against 6 measured barriers to the desorption of H₂ from Si, Ge and diamond, and of HCl and HBr from Ge, with zero-point terms added and the lowest of our mechanisms for each, r²SCAN+rVV10 was off by 0.33 eV on average (15% of their mean size), and too high in 4. On the same structures the error was 0.34 eV (15%) in HSE06-D3(BJ), 0.43 eV (19%) in rev-vdW-DF2, 0.49 eV (21%) in RPBE. Of 8 differences over 0.3 eV between those cases, r²SCAN+rVV10 had the right sign in 8, and was off by 0.63 eV (39%) on average. Most of the references rest on desorption peaks with an assumed prefactor, and are uncertain by about 15%. The largest misses, on diamond, are each for one mechanism. ", "In 94 random steps of this kind, a second search with two to four times the tries found a path more than 0.1 eV lower, or one with no barrier, in 6, where barriers averaged 1.0 eV. Six slower ones hadn't ended, and neither search can find a mechanism that wasn't among its routes.", "On our structures, mostly of non-metals, VASP's single points repeated 133 of r²SCAN+rVV10's barriers to 0.008 eV on average (1% of their mean size), and 159 reaction energies to 0.012 eV (1%). A finer k-mesh moved such values by under 0.01 eV on average (under 1%), and by 0.17 eV at most.", "Energies are electronic ones, extrapolated to no smearing, with no zero-point, thermal or entropy terms and no spin–orbit coupling. They hold for this slab and coverage, and the slab's size wasn't varied for this case."], "reacting_bonds": {"site_and_mechanism": "the two groups join and leave", "bonds_to_form": ["C126–H125"], "bonds_to_break": ["Ga6–C126", "Ga3–H125"]}, "outcome": "One saddle was found on the path.", "values": [{"quantity": "barrier", "definition": "The energy of the saddle less that of the surface before the step.", "eV": {"r²SCAN+rVV10": 2.54, "HSE06-D3(BJ)": 2.63, "rev-vdW-DF2": 2.33, "RPBE": 2.37}, "agreement": "The slab's 3 methods with dispersion span 0.30 eV, or 12% of r²SCAN+rVV10's value.", "zero_point_term_to_add_eV": {"r²SCAN+rVV10": -0.08}}, {"quantity": "reverse barrier", "definition": "The energy of the saddle less that of the path's end.", "eV": {"r²SCAN+rVV10": 0.5, "HSE06-D3(BJ)": 0.55, "rev-vdW-DF2": 0.6, "RPBE": 0.71}, "agreement": "The slab's 3 methods with dispersion span 0.10 eV, or 20% of r²SCAN+rVV10's value.", "zero_point_term_to_add_eV": {"r²SCAN+rVV10": -0.12}}, {"quantity": "reaction energy", "definition": "The energy of the products apart less that of the surface before the step. It's negative where the step releases energy. The surface after is the lowest of 2 relaxed forms.", "eV": {"r²SCAN+rVV10": 2.11, "HSE06-D3(BJ)": 2.28, "rev-vdW-DF2": 1.94, "RPBE": 1.44}, "agreement": "The slab's 3 methods with dispersion agree on the sign, and span 0.34 eV, or 16% of r²SCAN+rVV10's value. RPBE, without dispersion, has the same sign as r²SCAN+rVV10.", "zero_point_term_to_add_eV": {"r²SCAN+rVV10": 0.01}}, {"quantity": "reaction energy before anything leaves", "definition": "The energy of the path's end less that of the surface before the step.", "eV": {"r²SCAN+rVV10": 2.04, "HSE06-D3(BJ)": 2.08, "rev-vdW-DF2": 1.73, "RPBE": 1.66}, "agreement": "The slab's 3 methods with dispersion agree on the sign, and span 0.35 eV, or 17% of r²SCAN+rVV10's value. RPBE, without dispersion, has the same sign as r²SCAN+rVV10.", "zero_point_term_to_add_eV": {"r²SCAN+rVV10": 0.04}}, {"quantity": "desorption energy of what leaves", "definition": "The energy of the products apart less that of the path's end. It includes the surface's relaxation afterwards, and no barrier to it was searched for.", "eV": {"r²SCAN+rVV10": 0.08, "HSE06-D3(BJ)": 0.2, "rev-vdW-DF2": 0.21, "RPBE": -0.22}, "agreement": "The slab's 3 methods with dispersion agree on the sign, and span 0.13 eV. RPBE, without dispersion, has the opposite sign to r²SCAN+rVV10.", "zero_point_term_to_add_eV": {"r²SCAN+rVV10": -0.03}}], "rate_constants": {"about": "log₁₀ of rates in s⁻¹ over one saddle at one site, by harmonic transition-state theory. Each takes its method's energies, and r²SCAN+rVV10's quantum vibrations of the atoms that the zero-point terms cover, with those under 50 cm⁻¹ raised to that. The spread is that of the methods with dispersion. It isn't the whole error, since tunnelling, other paths, anharmonic motion and the other atoms' entropy are left out. None is given where a barrier is too low for the theory, or from a molecule that the method binds by under 3kT. They haven't been checked against measurements, and aren't rates of growth or etching.", "tables": [{"of": "From the surface before the step over the saddle.", "rates": [{"celsius": 700, "log10_per_second": {"r²SCAN+rVV10": 0.1, "HSE06-D3(BJ)": -0.4, "rev-vdW-DF2": 1.2, "RPBE": 1.0}, "spread_in_decades": 1.6}, {"celsius": 900, "log10_per_second": {"r²SCAN+rVV10": 2.3, "HSE06-D3(BJ)": 1.9, "rev-vdW-DF2": 3.3, "RPBE": 3.1}, "spread_in_decades": 1.4}, {"celsius": 1100, "log10_per_second": {"r²SCAN+rVV10": 3.9, "HSE06-D3(BJ)": 3.6, "rev-vdW-DF2": 4.7, "RPBE": 4.5}, "spread_in_decades": 1.1}]}]}, "states": {"about": "All of these are r²SCAN+rVV10's, unless a key names another method. An atom's number is its place in the cell, and a bonded neighbour is any atom within about 1.3 times the sum of the covalent radii, which at a saddle can be a mere contact. Energies count from the surface before the step, with any arriving gas far away. An imaginary wavenumber is from DFT's curvature along a direction that the optimiser's model gave, so its size is a lower limit. Stiff vibrations are the harmonic ones above 1300 cm⁻¹, of the atoms around the reacting bonds alone. Atoms' moments are Hirshfeld's. A slab's gap and edges are those of the whole thin slab at its k-points, surface states and underside included, so they aren't the material's own. Those points omit Γ, so they can overstate even the slab's gap, and serve only to compare states. Where a molecule has no bound empty level, its LUMO is a state of its box. The dipole is the whole cell's, and is positive where its positive end is on top.", "in_order": [{"state": "the surface before the step", "is": "a minimum", "energy_eV": 0.0, "lengths_Å": {"C126–H125": 3.28, "Ga6–C126": 1.96, "Ga3–H125": 1.55}, "stiff_vibrations_per_cm": [1445, 1450, 1989, 3034, 3105, 3133], "bonded_neighbours_Å": {"Ga3": "H125 1.55, N17 1.96, N15 1.98, N13 1.98", "Ga6": "C126 1.96, N17 1.97, N20 2.00, N16 2.00", "H125": "Ga3 1.55", "C126": "H129 1.09, H128 1.09, H127 1.09, Ga6 1.96"}, "bader_charges_e": {"Ga3": 1.49, "Ga6": 1.54, "H125": -0.38, "C126": -0.42}, "gap_eV": {"r²SCAN+rVV10": 3.23, "HSE06-D3(BJ)": 4.13}, "band_edges_from_the_vacuum_eV": {"r²SCAN+rVV10": {"highest_filled": -7.01, "lowest_empty": -3.78}, "HSE06-D3(BJ)": {"highest_filled": -7.55, "lowest_empty": -3.42}}, "dipole_e_Å": 0.71}, {"state": "the path's start", "is": "a minimum", "energy_eV": 0.0, "lengths_Å": {"C126–H125": 3.27, "Ga6–C126": 1.96, "Ga3–H125": 1.55}}, {"state": "the saddle", "is": "a saddle", "energy_eV": 2.54, "lengths_Å": {"C126–H125": 1.35, "Ga6–C126": 2.19, "Ga3–H125": 1.97}, "angles_deg": {"Ga6–C126–H125": 70, "Ga3–H125–C126": 169}, "imaginary_wavenumber_per_cm": 1059, "stiff_vibrations_per_cm": [1431, 1452, 1470, 2842, 3068, 3143], "bonded_neighbours_Å": {"Ga3": "H125 1.97, N17 2.09, N15 2.09, N13 2.09", "Ga6": "N17 1.89, N16 1.94, N20 1.95, C126 2.19", "H125": "C126 1.35, Ga3 1.97", "C126": "H127 1.09, H128 1.09, H129 1.11, H125 1.35, Ga6 2.19"}, "bader_charges_e": {"Ga3": 0.85, "Ga6": 1.63, "H125": 0.09, "C126": -0.42}, "gap_eV": {"r²SCAN+rVV10": 1.38, "HSE06-D3(BJ)": 1.95}, "dipole_e_Å": 0.88}, {"state": "the path's end", "is": "a minimum", "energy_eV": 2.04, "lengths_Å": {"C126–H125": 1.1, "Ga6–C126": 2.79, "Ga3–H125": 2.74}, "stiff_vibrations_per_cm": [1316, 1362, 1537, 1546, 2927, 3043, 3107, 3165], "bonded_neighbours_Å": {"Ga3": "N15 2.15, N13 2.17, N17 2.19", "Ga6": "N17 1.85, N16 1.90, N20 1.91", "H125": "C126 1.10", "C126": "H128 1.09, H127 1.09, H129 1.10, H125 1.10"}, "bader_charges_e": {"Ga3": 0.65, "Ga6": 1.62, "H125": 0.0, "C126": -0.07}, "gap_eV": {"r²SCAN+rVV10": 1.15, "HSE06-D3(BJ)": 1.69}, "dipole_e_Å": 0.84}, {"state": "the surface after the step", "is": "a minimum", "bonded_neighbours_Å": {"Ga3": "N17 1.97, N13 1.99, N15 2.01", "Ga6": "N17 1.97, N16 1.99, N20 2.01"}, "bader_charges_e": {"Ga3": 1.12, "Ga6": 1.12}, "moments_muB": {"cell": 0.0, "Ga3": -0.51, "Ga6": 0.51}, "gap_eV": {"r²SCAN+rVV10": 1.36, "HSE06-D3(BJ)": 1.85}, "band_edges_from_the_vacuum_eV": {"r²SCAN+rVV10": {"highest_filled": -5.29, "lowest_empty": -3.93}, "HSE06-D3(BJ)": {"highest_filled": -5.46, "lowest_empty": -3.61}}, "dipole_e_Å": 0.69}, {"state": "the leaving gas", "is": "a molecule of CH₄", "lengths_Å": {"C126–H125": 1.09}, "bonded_neighbours_Å": {"H125": "C126 1.09", "C126": "H128 1.09, H129 1.09, H125 1.09, H127 1.09"}, "bader_charges_e": {"H125": -0.01, "C126": 0.02}, "homo_lumo_gap_eV": {"r²SCAN+rVV10": 9.73, "HSE06-D3(BJ)": 10.18}}]}, "structures": {"about": "Positions in Å of the reacting groups and the atoms that hold them, with the vacuum along +z. The slab is periodic in its plane, so two bonded atoms may be printed a cell apart. The minima and saddles are r²SCAN+rVV10's.", "the path's start": "Ga3 0.92 1.61 16.52; Ga6 3.65 3.18 16.55; N13 1.81 0.00 15.77; N15 -0.91 1.57 15.76; N16 4.60 1.61 15.77; N17 1.83 3.18 15.77; N20 4.60 4.74 15.77; H125 0.87 1.57 18.06; C126 3.68 3.18 18.51; H127 3.21 4.08 18.91; H128 3.13 2.33 18.91; H129 4.70 3.13 18.88", "the saddle": "Ga3 0.98 1.63 16.76; Ga6 3.59 3.16 16.36; N13 1.80 -0.02 15.75; N15 -0.88 1.56 15.81; N16 4.59 1.60 15.77; N17 1.82 3.22 15.70; N20 4.59 4.74 15.80; H125 2.41 2.31 17.93; C126 3.46 2.91 18.52; H127 2.81 3.49 19.18; H128 3.82 2.01 19.03; H129 4.37 3.53 18.41", "the path's end": "Ga3 0.90 1.58 16.91; Ga6 3.63 3.18 16.16; N13 1.80 -0.03 15.77; N15 -0.92 1.55 15.77; N16 4.60 1.59 15.79; N17 1.82 3.21 15.76; N20 4.62 4.76 15.78; H125 2.89 2.73 18.40; C126 3.72 3.21 18.94; H127 3.28 3.95 19.61; H128 4.24 2.44 19.50; H129 4.46 3.72 18.33"}, "run_times": ["relaxations with the learned potential PET-MAD and D3(BJ) (129 atoms): 22 s on 8 vCPUs (Intel Xeon).", "search for the step's paths with the learned potential PET-MAD and D3(BJ) (129 atoms): 1,492 s on 16 vCPUs (AMD EPYC).", "r²SCAN+rVV10 relaxation in our DFT code, with the learned potential PET-MAD choosing the steps, 4 runs (124 to 129 atoms): 133 to 466 s each on 16 vCPUs (AMD EPYC).", "r²SCAN+rVV10 single point in our DFT code, with a search for lower electronic states, 8 runs (124 to 129 atoms): 211 to 474 s each on 16 vCPUs (AMD EPYC).", "r²SCAN+rVV10 search for saddles and their ends in our DFT code, with the learned potential PET-MAD choosing the steps (129 atoms): 3,159 s on 16 vCPUs (AMD EPYC).", "r²SCAN+rVV10 relaxation of a molecule in our DFT code, with the learned potential PET-MAD choosing the steps (5 atoms): 33 s on 8 vCPUs (AMD EPYC).", "r²SCAN+rVV10 single point of a molecule in our DFT code, with a search for lower electronic states (5 atoms): 28 s on 8 vCPUs (AMD EPYC).", "rev-vdW-DF2 single point of a molecule in our DFT code, with a search for lower electronic states (5 atoms): 18 s on 8 vCPUs (AMD EPYC).", "RPBE single point of a molecule in our DFT code, with a search for lower electronic states (5 atoms): 9 s on 8 vCPUs (AMD EPYC).", "HSE06-D3(BJ) single point of a molecule in our DFT code, with a search for lower electronic states (5 atoms): 23 s on 8 vCPUs (AMD EPYC).", "rev-vdW-DF2 single point in our DFT code, with a search for lower electronic states (129 atoms): 123 s on 16 vCPUs (AMD EPYC).", "RPBE single point in our DFT code, with a search for lower electronic states (129 atoms): 139 s on 16 vCPUs (AMD EPYC).", "HSE06-D3(BJ) single point in our DFT code, with a search for lower electronic states (129 atoms): 26 s on one H200.", "rev-vdW-DF2 single points on 3 structures in our DFT code, with a search for lower electronic states (129 atoms): 630 s on 16 vCPUs (AMD EPYC).", "RPBE single points on 3 structures in our DFT code, with a search for lower electronic states (129 atoms): 516 s on 16 vCPUs (AMD EPYC).", "HSE06-D3(BJ) single points on 3 structures in our DFT code, with a search for lower electronic states (129 atoms): 72 s on one H200.", "r²SCAN+rVV10 force constants by finite differences in our DFT code, 4 runs (124 to 129 atoms): 1,550 to 3,043 s each on 16 vCPUs (AMD EPYC, Intel Xeon).", "r²SCAN+rVV10 force constants by finite differences in our DFT code (5 atoms): 93 s on 8 vCPUs (AMD EPYC)."]}